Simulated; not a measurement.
{"formula": "Sc2Mo2C3", "space_group": "C2/m", "property": "optical response and colour of a metal", "method": {"name": "r²SCAN", "program": "dft", "known_error": "In our tests on 21 metals, its reflectance near 633 nm missed the measured one by 4 percentage points in the median, but by 19 to 28 in copper, TiN and AuAl₂, and in an earlier test by 38 in VN."}, "notes": ["The spectrum is that of independent particles, without local fields or spin–orbit coupling. The free electrons' damping isn't calculated, but taken as 0.1 eV. The transitions between bands are smeared by 0.1 eV, and their lifetimes, which would smooth peaks and dips, are left out.", "A reflectance is a flat surface's at normal incidence, and the colour is that of its mirror reflection in daylight. They and ε are means over polarisations. The film is free-standing and has that mean ε, and the sunlight is AM1.5G. The sphere is far smaller than the wavelength, and a value for a range is a mean over photon energy.", "The lowest plasmon is taken as the first energy at which ε₁ rises through zero with an ε₂ under 2, or under 5 if that zero is sharp. The strongest peak of energy loss can lie far higher. Over 8 eV ε₁ often grazes zero, so the plasmon can be many eV wide, and another zero could have counted. Its energy hasn't been tested against measurement."], "caution": "The crystal's structure or ground state is in some doubt; see the notes after the results.", "structure": {"cell": {"a": 11.106, "b": 3.259, "c": 5.44, "beta": 111.77}, "sites": [["Sc", "4i", 0.3791, 0, 0.69], ["Mo", "4i", 0.1433, 0, 0.8551], ["C", "2a", 0, 0, 0], ["C", "4i", 0.271, 0, 0.2547]], "relaxed_in": "r²SCAN", "starting_structure": "a calculated one from the Alexandria database"}, "values": {"unscreened_plasma_energy_of_free_electrons_eV": 2.69, "least_unscreened_plasma_energy_over_polarisations_eV": 2.12, "polarisation_of_plasmon_and_onset": "in the direction in which the crystal conducts best", "lowest_plasmon_eV": 19.44, "interband_onset_eV": null, "reflectance_percent": {"450 nm": 46, "550 nm": 49, "633 nm": 48, "650 nm": 47}, "permittivity_at_633_nm": {"ε1": 6.3, "ε2": 18}, "interband_ε2": {"0.5 eV": 44, "0.75 eV": 35, "1 eV": 30, "1.25 eV": 22, "1.5 eV": 21, "2 eV": 18, "3 eV": 14, "5 eV": 9.9}, "colour_CIELAB": {"L*": 75, "a*": -1, "b*": 3, "C*": 3}, "sunlight_absorbed_by_an_opaque_piece_percent": 49, "daylight_through_a_10_nm_film_percent": 26, "width_of_hyperbolic_range_eV": 0.0, "absorption_of_a_small_sphere_in_water_um2_per_um3": {"400 to 700 nm": 14, "700 to 1350 nm": 5.6}, "mean_interband_ε2_from_800_to_2500_nm": 29}, "ground_state": {"method": "r²SCAN", "program": "dft", "energy_above_hull_meV_per_atom": 48, "magnetic_order": "none"}, "notes_on_the_results": {"notes": ["The free electrons' plasma energy is 2.69 eV (3.3 at 27° from a, 2.5 along b and 2.1 at 49° from c). The plasmon is given for light polarised in the direction in which the crystal conducts best. That polarisation's ε₁ first rises through zero at 1.45 eV, but with an ε₂ of 19 that is too damped to count as a plasmon. The lowest zero that is sharp, or has little loss, is the plasmon at 19.44 eV.", "For light polarised in the direction in which the crystal conducts best, the ε₂ of the transitions between bands is already over 1 at 0.3 eV, the lowest energy that is looked at, so no onset is given. A clear window, in which it stays under 1 just above the plasmon, is looked for only where the plasmon lies under 5 eV.", "At 633 nm, depending on the polarisation, the reflectance runs from 43 to 53%, a contrast of 10 points.", "The absorption of a small sphere of it in water has no strong, clear peak between 0.5 and 5 eV, but rises to 38 μm² per μm³ by 5 eV. The sphere's plasmon needs ε₁ near −3.5 and a small ε₂.", "From 0.3 eV, the lowest energy that is looked at, to 1.49 eV, ε₁ is negative for one polarisation and positive for another, and that is the widest of several such stretches. But to count as hyperbolic it has to be larger in size than ε₂ in both, and no such range is 0.05 eV wide. Within that stretch it comes nearest at 0.41 eV, where ε is −35 + 84i at 34° from c and 18 + 44i at 56° from a.", "The remaining notes are on the crystal's structure and ground state.", "The crystal lies 48 meV per atom above another structure of this formula, one from OQMD in space group C2/m too but with its atoms arranged differently."]}, "run_times": {"this_property": ["r²SCAN single point with independent-particle optics (7 atoms, 648 k-points, 324-point k-mesh for the optics, 82 bands, k·p interpolation between the k-points): 45 s on 4 vCPUs (Intel Xeon)."]}}